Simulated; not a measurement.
{"material": "amorphous SiO₂/largely crystalline HfO₂ with an oxide layer of 75% C and 25% Ag", "family": "dipole layers between amorphous silica and largely crystalline hafnia", "design": {"dopant": "C", "codopant": "Ag", "share": 25}, "added_cations_1e14_per_cm2": {"Ag": 1.81, "C": 5.44}, "method": "Learned potentials made this structure. NEP89 quenched the two films, and PET-MAD relaxed them, and then, with every mass set to 25 u, melted the middle of the stack at 5000 K, held it at 3200 K for 4.5 ps, cooled it to 1400 K in 9 ps and then to 100 K, and relaxed it. r²SCAN at 500 eV (PAW, Γ point, dipole correction) then relaxed it for up to 12 steps, towards 0.12 eV/Å. Atoms tagged 0 stayed where the potentials put them, and those tagged 2 moved as one body. The undoped stacks' and crystalline oxides' values were calculated beforehand in the DFT code, with the same PAW files. A threshold shift is the vacuum step of a blank, which is the same stack with a layer of HfO₂, less this stack's. In trials with C alone, no chain of bonds joined the silica to the hafnia in 12 of 16 cells. The shift of such a cell is that of two separate faces with the oxide between them, and not of a bonded gate stack. About half of the carbon was free CO₂.", "check_against_measurements": "This method missed its check: for six elements, differences between mean shifts were 0.32 V off, where 0.25 was allowed and predicting no change gives 0.44. That supports a large change's direction, and not its size. The other quantities are unchecked. No measured shift was compared for Ag. No measured shift was compared for C.", "limits": "There is no silicon channel, gate metal or fixed charge, and the layer was put at the interface by hand. The potentials have no explicit long-range electrostatics. PET-MAD's energies favour large dipoles more than r²SCAN's do, so it probably exaggerates differences between layers. The slab's free faces can set its gap. The melt's height is fixed by an assumed volume for each oxide, which the added thickness mostly repeats.", "note": "This is one small glass. Its step scatters from glass to glass by 0.6 to 1.2 V, depending on the layer, so only the mean of many is a prediction. A state's shares are as the DFT code divides it among the atoms, and another division would give other shares.", "zero_of_the_shifts": "The blank only adds HfO₂ to HfO₂, which should shift nothing, yet its vacuum step lies 0.26 ± 0.05 V from that of the stack with no layer, for an unknown cause. So the zero of these shifts is unsure by about that much, and those from the blank were mostly more negative than the measured ones.", "threshold_shift_of_all_cells_V": {"mean": -0.97, "standard_error": 0.121, "cells": 117, "mean_from_the_stack_with_no_layer": -0.696}, "r2SCAN": {"vacuum_step_hafnia_less_silica_eV": -2.19, "slab_gap_eV": 2.538, "highest_filled_state_shares": {"Si": 0.02, "O": 0.32, "Hf": 0.0, "C": 0.0, "Ag": 0.66}, "lowest_empty_state_shares": {"Si": 0.0, "O": 0.4, "Hf": 0.6, "C": 0.0, "Ag": 0.0}, "threshold_shift_V": 0.048, "largest_force_left_eV_per_angstrom": 1.138, "dopants": {"Ag": {"effective_coordination_number": 2.37, "oxygen_bond_angstrom": 2.133, "share_of_its_oxygens_on_Si": 1.0, "share_of_its_oxygens_on_Hf": 0.25}, "C": {"effective_coordination_number": 2.1, "oxygen_bond_angstrom": 1.182, "share_of_its_oxygens_on_Si": 0.08, "share_of_its_oxygens_on_Hf": 0.23}}, "Si_O_Si_bridges": 44, "oxygens_on_one_Si": 7, "O_O_bonds": 0}, "structure_from_the_learned_potentials": {"cell_angstrom": [10.5, 10.5, 30.0], "elements": "Si Si O O O Si O Si Si O O Si O O Si O O O O O O Si O O Si Si Si Si O O O Si O O O O Si O Si O O O O O Si O O O Si O O Si O Si O O Si O O O Si O Si O O O O O Si O Si O Hf O Hf O O O O O O O O O Hf Hf Hf Hf O O O O O O O Hf Hf Hf O O O O O Hf Hf O O O O Hf O Hf O O O Hf O Hf Hf O Hf O O Hf O O O O Hf Hf Hf O Hf O O O O O Hf O Hf O O O O C O Ag C O O Ag C C O C O O O O O O C O O", "tags": "110100111011100001001011010000100110001000000011011111000101111100111011111111111121212121222112112221222221222212122122121212212121112121111222111111111111111111111", "positions_angstrom": [[8.946, 5.372, 14.482], [5.765, 7.551, 9.576], [6.332, 1.3, 5.242], [3.406, 4.704, 11.998], [5.314, 8.679, 8.45], [4.929, 1.329, 6.096], [4.003, 2.213, 11.385], [7.155, 3.545, 10.263], [0.304, 0.751, 17.745], [9.841, 3.925, 6.97], [7.837, 4.148, 11.625], [8.298, 1.269, 11.457], [1.045, 3.615, 11.493], [1.359, 10.039, 5.489], [8.41, 9.022, 7.436], [3.289, 8.158, 5.669], [5.456, 6.79, 6.466], [7.82, 4.216, 14.307], [3.045, 9.826, 7.682], [9.927, 9.384, 7.008], [4.493, 6.659, 10.057], [8.284, 3.799, 7.431], [1.799, 1.189, 10.524], [1.388, 0.122, 18.788], [10.483, 0.13, 6.134], [10.187, 7.156, 12.435], [7.74, 1.018, 6.017], [6.879, 6.454, 7.16], [4.402, 2.863, 6.176], [0.426, 1.409, 7.004], [7.232, 1.911, 10.396], [3.821, 6.833, 6.448], [3.861, 0.31, 5.406], [5.644, 3.547, 12.983], [9.127, 6.085, 13.079], [8.003, 7.577, 6.832], [0.567, 2.962, 7.396], [3.082, 6.84, 7.927], [0.685, 2.351, 10.5], [7.867, 2.301, 7.003], [8.279, 9.181, 9.028], [9.19, 0.723, 5.263], [6.716, 6.516, 8.779], [3.444, 5.372, 5.822], [4.472, 10.071, 8.455], [1.948, 3.514, 6.821], [9.108, 6.147, 15.81], [4.146, 0.018, 9.96], [2.856, 9.693, 6.052], [0.016, 8.244, 13.565], [5.594, 4.01, 10.41], [3.462, 5.822, 9.097], [6.679, 8.143, 10.782], [7.263, 3.442, 12.981], [8.104, 3.951, 9.023], [0.556, 2.949, 9.014], [3.469, 4.04, 6.772], [8.222, 10.164, 11.479], [7.447, 10.14, 6.798], [9.785, 1.731, 11.026], [4.619, 3.636, 11.702], [4.342, 8.702, 14.439], [1.884, 5.008, 11.422], [1.011, 6.224, 12.068], [3.98, 4.497, 8.277], [5.157, 0.792, 7.63], [2.125, 5.437, 9.886], [7.874, 1.923, 12.92], [3.278, 0.785, 11.123], [7.414, 4.981, 6.735], [8.186, 8.793, 10.615], [9.382, 7.805, 11.14], [7.67, 6.367, 20.623], [4.15, 7.731, 19.138], [7.669, 1.074, 20.612], [2.534, 6.397, 15.516], [9.538, 10.43, 20.618], [5.908, 2.524, 21.129], [9.469, 2.518, 21.088], [9.803, 10.008, 17.473], [7.661, 4.929, 19.08], [7.544, 10.178, 19.097], [2.402, 9.497, 24.749], [9.404, 5.241, 20.889], [2.4, 2.813, 23.224], [2.591, 3.847, 19.261], [5.899, 8.062, 23.229], [9.232, 8.928, 19.256], [4.15, 6.659, 22.743], [5.919, 7.789, 21.072], [9.401, 9.493, 24.754], [7.65, 9.181, 22.936], [2.399, 1.437, 24.696], [7.622, 7.687, 19.069], [2.132, 2.96, 17.493], [4.152, 0.148, 24.321], [2.514, 8.994, 19.477], [9.317, 3.761, 19.457], [2.4, 6.688, 24.699], [0.65, 9.18, 22.933], [0.653, 6.66, 22.742], [0.161, 1.898, 13.739], [0.65, 3.931, 22.931], [5.9, 2.814, 23.224], [7.651, 0.146, 24.322], [2.398, 4.246, 24.75], [7.648, 6.661, 22.743], [5.909, 5.243, 20.916], [4.149, 1.41, 22.74], [7.651, 5.397, 24.322], [0.653, 1.409, 22.738], [9.4, 2.813, 23.223], [4.249, 4.995, 19.005], [5.902, 4.242, 24.753], [5.897, 0.003, 20.936], [4.15, 5.397, 24.324], [7.652, 1.409, 22.739], [5.876, 9.048, 19.472], [0.651, 5.396, 24.321], [9.401, 6.684, 24.696], [0.704, 1.116, 20.64], [4.151, 3.931, 22.935], [2.43, 5.296, 20.767], [9.4, 8.063, 23.228], [2.406, 10.441, 20.981], [4.153, 9.183, 22.932], [9.4, 1.433, 24.692], [2.418, 7.77, 21.094], [2.401, 8.063, 23.226], [4.168, 1.105, 20.621], [0.651, 0.148, 24.32], [4.192, 10.2, 19.106], [4.174, 6.371, 20.621], [0.649, 7.896, 19.174], [5.9, 9.491, 24.758], [2.258, 2.551, 20.866], [9.401, 4.244, 24.751], [0.627, 4.716, 19.118], [5.918, 3.769, 19.513], [9.349, 7.759, 21.037], [0.643, 6.359, 20.588], [5.901, 1.431, 24.691], [7.651, 3.931, 22.934], [5.898, 6.682, 24.698], [8.642, 3.214, 16.751], [2.451, 7.348, 16.158], [5.792, 6.455, 16.224], [9.816, 8.299, 15.832], [5.052, 9.517, 14.004], [4.263, 2.506, 19.195], [2.362, 8.306, 16.823], [1.595, 9.417, 13.014], [1.854, 2.448, 16.343], [0.117, 2.991, 14.062], [3.223, 10.435, 12.448], [5.859, 7.522, 16.637], [0.966, 1.376, 16.387], [6.337, 3.433, 16.885], [10.341, 1.959, 18.77], [7.581, 2.47, 19.21], [5.849, 10.282, 13.66], [10.472, 4.124, 14.38], [7.488, 3.319, 16.794], [5.915, 8.61, 17.066], [2.258, 2.82, 15.273]]}, "structure_after_r2SCAN": {"cell_angstrom": [10.5, 10.5, 30.0], "elements": "Si Si O O O Si O Si Si O O Si O O Si O O O O O O Si O O Si Si Si Si O O O Si O O O O Si O Si O O O O O Si O O O Si O O Si O Si O O Si O O O Si O Si O O O O O Si O Si O Hf O Hf O O O O O O O O O Hf Hf Hf Hf O O O O O O O Hf Hf Hf O O O O O Hf Hf O O O O Hf O Hf O O O Hf O Hf Hf O Hf O O Hf O O O O Hf Hf Hf O Hf O O O O O Hf O Hf O O O O C O Ag C O O Ag C C O C O O O O O O C O O", "tags": "110100111011100001001011010000100110001000000011011111000101111100111011111111111121212121222112112221222221222212122122121212212121112121111222111111111111111111111", "positions_angstrom": [[9.024, 5.248, 14.507], [5.758, 7.549, 9.57], [6.332, 1.3, 5.242], [3.449, 4.644, 12.02], [5.314, 8.679, 8.45], [4.929, 1.329, 6.096], [4.08, 2.16, 11.448], [7.204, 3.482, 10.269], [0.968, -0.27, 17.777], [9.841, 3.925, 6.97], [7.909, 4.041, 11.641], [8.36, 1.182, 11.429], [1.093, 3.551, 11.503], [1.359, 10.039, 5.489], [8.41, 9.022, 7.436], [3.289, 8.158, 5.669], [5.456, 6.79, 6.466], [8.008, 3.992, 14.326], [3.045, 9.826, 7.682], [9.927, 9.384, 7.008], [4.498, 6.647, 10.061], [8.284, 3.799, 7.431], [1.876, 1.184, 10.512], [2.071, -0.913, 18.792], [10.483, 0.13, 6.134], [10.166, 7.039, 12.356], [7.74, 1.018, 6.017], [6.879, 6.454, 7.16], [4.402, 2.863, 6.176], [0.426, 1.409, 7.004], [7.315, 1.846, 10.359], [3.821, 6.833, 6.448], [3.861, 0.31, 5.406], [5.725, 3.516, 13.022], [9.149, 5.994, 13.113], [8.003, 7.577, 6.832], [0.567, 2.962, 7.396], [3.082, 6.84, 7.927], [0.73, 2.31, 10.486], [7.867, 2.301, 7.003], [8.279, 9.181, 9.028], [9.19, 0.723, 5.263], [6.716, 6.516, 8.779], [3.444, 5.372, 5.822], [4.472, 10.071, 8.455], [1.948, 3.514, 6.821], [9.116, 5.977, 15.866], [4.185, 0.001, 9.967], [2.856, 9.693, 6.052], [-0.018, 8.207, 13.391], [5.65, 3.957, 10.446], [3.47, 5.82, 9.094], [6.667, 8.134, 10.782], [7.338, 3.326, 12.99], [8.104, 3.951, 9.023], [0.556, 2.949, 9.014], [3.469, 4.04, 6.772], [8.304, 10.077, 11.476], [7.447, 10.14, 6.798], [9.855, 1.658, 11.042], [4.685, 3.589, 11.742], [4.499, 8.398, 14.385], [1.929, 4.941, 11.432], [1.013, 6.13, 12.069], [3.98, 4.497, 8.277], [5.157, 0.792, 7.63], [2.161, 5.403, 9.909], [7.888, 1.792, 12.891], [3.335, 0.751, 11.145], [7.414, 4.981, 6.735], [8.19, 8.726, 10.592], [9.331, 7.647, 11.068], [8.305, 5.258, 20.638], [4.794, 6.624, 19.141], [8.315, -0.03, 20.614], [2.705, 5.946, 15.406], [10.196, 9.318, 20.614], [6.573, 1.387, 21.131], [10.097, 1.391, 21.114], [10.438, 9.009, 17.556], [8.309, 3.836, 19.114], [8.187, 9.077, 19.124], [3.048, 8.339, 24.764], [10.051, 4.131, 20.929], [3.046, 1.654, 23.238], [3.233, 2.736, 19.285], [6.545, 6.903, 23.244], [9.872, 7.826, 19.258], [4.796, 5.5, 22.758], [6.553, 6.654, 21.088], [10.048, 8.335, 24.769], [8.296, 8.022, 22.951], [3.045, 0.278, 24.711], [8.254, 6.59, 19.104], [2.783, 1.882, 17.505], [4.798, -1.011, 24.336], [3.154, 7.897, 19.469], [9.963, 2.671, 19.503], [3.046, 5.529, 24.714], [1.296, 8.022, 22.948], [1.299, 5.501, 22.757], [0.05, 1.846, 13.92], [1.296, 2.772, 22.946], [6.546, 1.655, 23.238], [8.297, -1.012, 24.337], [3.044, 3.087, 24.765], [8.295, 5.502, 22.758], [6.549, 4.113, 20.936], [4.795, 0.251, 22.754], [8.297, 4.238, 24.337], [1.299, 0.25, 22.753], [10.047, 1.654, 23.238], [4.888, 3.885, 19.025], [6.548, 3.083, 24.768], [6.541, -1.123, 20.953], [4.796, 4.238, 24.339], [8.298, 0.25, 22.754], [6.525, 7.942, 19.491], [1.297, 4.238, 24.336], [10.047, 5.525, 24.711], [1.356, 0.002, 20.661], [4.797, 2.773, 22.95], [3.073, 4.17, 20.788], [10.047, 6.904, 23.242], [3.039, 9.306, 21.001], [4.8, 8.025, 22.947], [10.046, 0.274, 24.707], [3.064, 6.639, 21.091], [3.048, 6.905, 23.241], [4.804, -0.02, 20.632], [1.297, -1.011, 24.334], [4.835, 9.099, 19.13], [4.814, 5.255, 20.624], [1.295, 6.804, 19.178], [6.546, 8.332, 24.772], [2.908, 1.424, 20.895], [10.047, 3.085, 24.766], [1.264, 3.646, 19.134], [6.564, 2.657, 19.528], [9.998, 6.641, 21.044], [1.292, 5.253, 20.593], [6.548, 0.273, 24.706], [8.297, 2.773, 22.948], [6.544, 5.524, 24.713], [9.246, 2.507, 16.68], [2.887, 6.776, 16.194], [6.009, 5.713, 15.985], [10.188, 8.125, 15.523], [5.186, 9.27, 14.022], [4.904, 1.401, 19.225], [3.07, 7.616, 17.003], [1.636, 9.354, 12.959], [2.229, 1.6, 16.369], [0.141, 2.956, 14.152], [3.288, 10.382, 12.456], [6.308, 6.689, 16.528], [1.502, 0.413, 16.389], [6.936, 2.539, 16.93], [11.015, 0.919, 18.817], [8.24, 1.367, 19.199], [5.939, 10.1, 13.732], [10.663, 4.116, 14.408], [8.091, 2.532, 16.789], [6.572, 7.702, 17.073], [2.312, 2.253, 15.357]]}, "run_times": ["melt and quench of 2 cells with the learned potential PET-MAD, 64 runs (165 atoms): 2,186 to 5,695 s each on 4 vCPUs (AMD EPYC, Intel Xeon).", "r²SCAN relaxation, 126 runs (165 atoms): 220 to 1,682 s each on 16 vCPUs (AMD EPYC, Intel Xeon).", "HSE06 single point, 4 runs (165 atoms): 579 to 944 s each on 16 vCPUs (AMD EPYC, Intel Xeon)."]}